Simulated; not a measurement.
{"formula": "LiGaSe2", "space_group": "Pna2_1", "property": "relaxed structure and ground state", "method": {"name": "revPBE+D3", "program": "dft", "in_general": "The crystal is relaxed with density functional theory in a plane-wave PAW code, using revPBE+D3, with spin. That is revPBE, a GGA functional, with the D3(BJ) correction for dispersion forces. DFT starts from a learned potential's guess (PET-MAD or PET-OMat) where that lies near the starting structure, and from the starting structure too where the guess goes far. A few collinear magnetic orders are tried wherever a moment survives, and the relaxation keeps the starting symmetry unless such an order lowers it. All this is at 0 K, for perfectly ordered crystals, without zero-point energy, spin–orbit coupling or a Hubbard U."}, "structure": {"cell": {"a": 6.797, "b": 8.095, "c": 6.512}, "sites": [["Li", "4a", 0.0876, 0.1213, 0], ["Ga", "4a", 0.0759, 0.6256, 0.0025], ["Se", "4a", 0.0713, 0.6242, 0.3741], ["Se", "4a", 0.0885, 0.1292, 0.3799]], "relaxed_in": "revPBE+D3", "starting_structure": "a measured one from the Crystallography Open Database", "before_relaxation": {"space_group": "Pna2_1", "cell": {"a": 6.832, "b": 8.237, "c": 6.535}, "sites": [["Li", "4a", 0.09, 0.122, 0], ["Ga", "4a", 0.073, 0.6259, 0.0049], ["Se", "4a", 0.0661, 0.6186, 0.3727], ["Se", "4a", 0.0936, 0.1348, 0.3884]]}}, "values": {"volume_Å3_per_atom": 22.39, "density_g_per_cm3": 4.35, "formation_energy_eV_per_atom": -0.898, "band_gap_eV": 2.38, "least_direct_gap_eV": 2.38, "magnetic_order": "none"}, "measured": ["Measured at an unlisted temperature: a = 6.832 Å, b = 8.237 Å and c = 6.535 Å (Isaenko et al., Crystal Research and Technology 38, 379, 2003; COD 1531591). The relaxed volume is 2.6% smaller. In the measured cell, the relaxed fractional coordinates put every atom within 0.07 Å of its measured place."], "notes_on_the_results": {"notes": ["Relaxed LiGaSe₂: space group Pna2_1, 16 atoms in the primitive cell, 22.39 Å³ per atom, 4.35 g/cm³", "Neighbours: Li has 4 Se (1 at 2.46, 2 at 2.47 and 1 at 2.48 Å) [LiSe₄ tetrahedron]. Ga has 4 Se (2 at 2.41 and 2 at 2.42 Å) [GaSe₄ tetrahedron]. Se1 has 2 Ga at 2.41 and 2.42 Å and 2 Li at 2.46 and 2.47 Å. Se2 has 2 Ga at 2.41 and 2.42 Å and 2 Li at 2.47 and 2.48 Å. The shortest Li–Ga distance is 3.87 Å, Ga–Ga 3.95 Å and Li–Li 3.98 Å.", "Formation energy: −0.898 eV per atom, from bcc Li (space group Im-3m), α-Ga (space group Cmce) and trigonal Se (space group P3_121).", "Magnetism: no moments survive from a start with parallel spins.", "Band gap (revPBE+D3): 2.38 eV, direct, at Γ."]}, "run_times": {"this_calculation": ["revPBE+D3 single point, 2 runs (16 atoms): 47 s (36 k-points, spin-polarised) and 48 s (120 k-points) on 4 vCPUs (AMD EPYC).", "revPBE+D3 relaxation (16 atoms, 36 k-points, 6 steps): 44 s on 4 vCPUs (AMD EPYC).", "revPBE+D3 single point with band energies (16 atoms, 36 k-points, bands at 66 k-points): 18 s on 16 vCPUs (AMD EPYC).", "revPBE+D3 single point with band energies (16 atoms, 36 k-points, bands at 4 k-points): 26 s on 4 vCPUs (AMD EPYC).", "s-dftd3, D3 dispersion energies at several volumes (16 atoms): 1 s on 4 vCPUs (AMD EPYC).", "Together these used 16 vCPU-minutes."]}}